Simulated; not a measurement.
{"formula": "NbNi6Te2", "space_group": "I4mm", "property": "orbital make-up of the electronic states", "method": {"name": "r²SCAN, with Löwdin's projections of the states", "program": "our DFT code", "known_error": "In our tests on 61 crystals, our DFT code and VASP agreed within 0.05 eV on a centre and 1 point on a share nine times in ten, but another choice of orbitals often changes a share by 10 to 60% of itself, and typically moves a centre by 0.1 eV, or by 0.3 for an early metal's d and 0.7 for a metal's p."}, "notes": ["Our DFT code projects the states on free atoms' orbitals, made orthogonal by Löwdin's method, and our own script averages over energy, so counts and shares are approximate.", "A shell's centre is the mean energy of the middle 80% of its filled states, over all its element's atoms, and its marks are the means around their 10% and 90% points. Its count includes its share of the bonds, so a formally empty shell has one too.", "Energies are from the Fermi level, and states are counted down to −12 eV, or −17 for Nb 4d, Te 5s and Te 5p. A shell may have gaps between its marks, so its centre is a mean and needn't be a level. Weight in a distant band can pull a mark far out, and the centre too.", "Densities of states are of both spins, and are converged to about 5%, except beside narrow peaks and in dips. Those at the Fermi level are averaged over about 0.1 eV, so beside a steep edge they take in its tail.", "The rest of the states lies in shells that aren't named, such as most elements' outer s, or in no orbital, as between the atoms. Most metals' empty p shells aren't projected on, so their neighbours' counts and shares take in part of that weight.", "These states are calculated without spin–orbit coupling, which would split Te 5p."], "structure": {"cell": {"a": 3.704, "c": 19.441}, "sites": [["Nb", "2a", 0, 0, 0], ["Ni", "2a", 0, 0, 0.19], ["Ni", "2a", 0, 0, 0.4991], ["Ni", "4b", 0, 0.5, 0.0898], ["Ni", "4b", 0, 0.5, 0.4082], ["Te", "2a", 0, 0, 0.3209], ["Te", "2a", 0, 0, 0.6849]], "relaxed_in": "r²SCAN", "starting_structure": "a calculated one, made by putting other elements into a structure from the Materials Project or the Crystallography Open Database and relaxing it with the learned potential PET-OMat"}, "values": {"filled_shells": {"Nb 4d": {"electrons_per_atom": 4.4, "centre_eV": -3.6, "lower_mark_eV": -5.3, "upper_mark_eV": -1.4}, "Ni 3d": {"electrons_per_atom": 8.9, "centre_eV": -2.3, "lower_mark_eV": -4.1, "upper_mark_eV": -1.0}, "Te 5s": {"electrons_per_atom": 1.8, "centre_eV": -12.5, "lower_mark_eV": -13.8, "upper_mark_eV": -6.8}, "Te 5p": {"electrons_per_atom": 4.3, "centre_eV": -4.62, "lower_mark_eV": -7.1, "upper_mark_eV": -1.3}}, "states_at_the_fermi_level_per_eV_per_atom": 0.56, "mean_states_per_eV_per_atom_in_ranges_from_the_fermi_level": {"−1.5 to 0 eV": 1.07, "−0.3 to 0 eV": 0.52, "0 to 0.3 eV": 0.55, "0 to 1.5 eV": 0.74}, "shares_at_the_fermi_level_percent": {"Ni 3d": 55, "Te 5p": 19, "Nb 4d": 12, "Te 5s": 2, "the rest": 12}, "states_at_the_fermi_level_per_eV_per_atom_of_its_element": {"Nb 4d": 0.63, "Ni 3d": 0.47, "Te 5s": 0.041, "Te 5p": 0.49}}, "ground_state": {"method": "r²SCAN", "program": "our DFT code", "energy_above_hull_meV_per_atom": 53, "magnetic_order": "none"}, "notes_on_the_results": {"notes": ["Within 1.5 eV of the Fermi level the density of states, per eV and atom and averaged over about 0.1 eV, is highest (2.26) at the lower end of that range. Within 1.5 eV of the Fermi level it is lowest (0.40) at −0.30 eV."]}, "run_times": {"this_property": ["Our DFT code, r²SCAN single point with density of states (9 atoms, 10×10×10 k-mesh, 18×18×18 k-mesh for the density of states): 56 s on 16 vCPUs (AMD EPYC)."]}}